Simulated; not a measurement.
{"formula": "Y2Au3Al5", "space_group": "Ibam", "property": "optical response and colour of a metal", "method": {"name": "r²SCAN", "program": "dft", "known_error": "In our tests on 21 metals, its reflectance near 633 nm missed the measured one by 4 percentage points in the median, but by 19 to 28 in copper, TiN and AuAl₂, and in an earlier test by 38 in VN."}, "notes": ["The spectrum is that of independent particles, without local fields or spin–orbit coupling. The free electrons' damping isn't calculated, but taken as 0.1 eV. The transitions between bands are smeared by 0.1 eV, and their lifetimes, which would smooth peaks and dips, are left out.", "A reflectance is a flat surface's at normal incidence, and the colour is that of its mirror reflection in daylight. They and ε are means over polarisations. The film is free-standing and has that mean ε, and the sunlight is AM1.5G. The sphere is far smaller than the wavelength, and a value for a range is a mean over photon energy. The dip is the lowest clear local minimum from 390 to 750 nm, and its place is only rough.", "r²SCAN puts the filled d bands of Au too high, so any transitions from them begin too low, in a true metal by some tenths of an eV.", "The lowest plasmon is taken as the first energy at which ε₁ rises through zero with an ε₂ under 2, or under 5 if that zero is sharp. The strongest peak of energy loss can lie far higher. Over 8 eV ε₁ often grazes zero, so the plasmon can be many eV wide, and another zero could have counted. Its energy hasn't been tested against measurement."], "structure": {"cell": {"a": 10.82, "b": 11.814, "c": 6.058}, "sites": [["Y", "8j", 0.2401, 0.3699, 0], ["Au", "4a", 0, 0, 0.25], ["Au", "8j", 0.1296, 0.6292, 0], ["Al", "4b", 0.5, 0, 0.25], ["Al", "8g", 0, 0.2428, 0.25], ["Al", "8j", 0.1447, 0.1131, 0]], "relaxed_in": "r²SCAN", "starting_structure": "a calculated one from the Open Quantum Materials Database"}, "values": {"unscreened_plasma_energy_of_free_electrons_eV": 3.87, "least_unscreened_plasma_energy_over_polarisations_eV": 3.71, "polarisation_of_plasmon_and_onset": "none, as they are those of the mean ε", "lowest_plasmon_eV": 14.13, "interband_onset_eV": null, "reflectance_percent": {"450 nm": 49, "550 nm": 47, "633 nm": 49, "650 nm": 49}, "permittivity_at_633_nm": {"ε1": 0.39, "ε2": 15}, "dip_in_reflectance": {"wavelength_nm": 500, "reflectance_percent": 47}, "interband_ε2": {"0.5 eV": 67, "0.75 eV": 52, "1 eV": 29, "1.25 eV": 22, "1.5 eV": 18, "2 eV": 15, "3 eV": 15, "5 eV": 7.2}, "colour_CIELAB": {"L*": 74, "a*": 2, "b*": -1, "C*": 2}, "sunlight_absorbed_by_an_opaque_piece_percent": 42, "daylight_through_a_10_nm_film_percent": 29, "width_of_hyperbolic_range_eV": 0.0, "absorption_of_a_small_sphere_in_water_um2_per_um3": {"400 to 700 nm": 16, "700 to 1350 nm": 6.7}, "mean_interband_ε2_from_800_to_2500_nm": 36}, "ground_state": {"method": "r²SCAN", "program": "dft", "energy_above_hull_meV_per_atom": 7, "magnetic_order": "none"}, "notes_on_the_results": {"notes": ["The free electrons' plasma energy is 3.87 eV (3.7 along a, 3.9 along b and 4.0 along c). The mean ε₁ first rises through zero at 1.91 eV, but with an ε₂ of 15 that is too damped to count as a plasmon. The lowest zero that is sharp, or has little loss, is the plasmon at 14.13 eV.", "The mean ε₂ of the transitions between bands is already over 1 at 0.3 eV, the lowest energy that is looked at, so no onset is given. A clear window, in which it stays under 1 just above the plasmon, is looked for only where the plasmon lies under 5 eV.", "At 633 nm, by axis, ε is 0.89 + 17i along a, 1.4 + 15i along b and −1.1 + 13i along c. Depending on the polarisation, it reflects 50% along a, 48% along b and 49% along c, a contrast of 3 points by the unrounded values.", "The absorption of a small sphere of it in water has no strong, clear peak between 0.5 and 5 eV, but rises to 73 μm² per μm³ by 5 eV. The sphere's plasmon needs ε₁ near −3.5 and a small ε₂.", "From 2.76 eV to 3.47 eV, ε₁ is negative for one polarisation and positive for another, and that is the widest of several such stretches. But to count as hyperbolic it has to be larger in size than ε₂ in both, and no such range is 0.05 eV wide. Within that stretch it comes nearest at 3.28 eV, where ε is −2.2 + 14i along a, 1.1 + 15i along b and −0.34 + 13i along c."]}, "run_times": {"this_property": ["r²SCAN single point with independent-particle optics (20 atoms, 160 k-points, 80-point k-mesh for the optics, 227 bands, k·p interpolation between the k-points): 60 s on 16 vCPUs (AMD EPYC)."]}}